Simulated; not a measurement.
{"formula": "Mg4Pd2InAl", "space_group": "P-6m2", "property": "orbital make-up of the electronic states", "method": {"name": "r²SCAN, with Löwdin's projections of the states", "program": "our DFT code", "known_error": "In our tests on 61 crystals, our DFT code and VASP agreed within 0.05 eV on a centre and 1 point on a share nine times in ten, but another choice of orbitals often changes a share by 10 to 60% of itself, and typically moves a centre by 0.1 eV, or by 0.3 for an early metal's d and 0.7 for a metal's p."}, "notes": ["Our DFT code projects the states on free atoms' orbitals, made orthogonal by Löwdin's method, and our own script averages over energy, so counts and shares are approximate.", "A shell's centre is the mean energy of the middle 80% of its filled states, over all its element's atoms, and its marks are the means around their 10% and 90% points. Its count includes its share of the bonds, so a formally empty shell has one too.", "Energies are from the Fermi level, and states are counted down to −12 eV, or −17 for In 5s, In 5p and Al 3p. A shell may have gaps between its marks, so its centre is a mean and needn't be a level. Weight in a distant band can pull a mark far out, and the centre too.", "Densities of states are of both spins, and are converged to about 5%, except beside narrow peaks and in dips. Those at the Fermi level are averaged over about 0.1 eV, so beside a steep edge they take in its tail.", "The rest of the states lies in shells that aren't named, such as most elements' outer s, or in no orbital, as between the atoms. Most metals' empty p shells aren't projected on, so their neighbours' counts and shares take in part of that weight.", "These states are calculated without spin–orbit coupling, which would split In 5p."], "values": {"filled_shells": {"Pd 4d": {"electrons_per_atom": 9.5, "centre_eV": -3.5, "lower_mark_eV": -4.4, "upper_mark_eV": -2.5}, "In 5s": {"electrons_per_atom": 1.4, "centre_eV": -5.83, "lower_mark_eV": -7.9, "upper_mark_eV": -1.5}, "In 5p": {"electrons_per_atom": 3.0, "centre_eV": -2.62, "lower_mark_eV": -5.3, "upper_mark_eV": -0.4}, "Al 3p": {"electrons_per_atom": 2.9, "centre_eV": -2.51, "lower_mark_eV": -5.2, "upper_mark_eV": -0.4}}, "states_at_the_fermi_level_per_eV_per_atom": 0.32, "mean_states_per_eV_per_atom_in_ranges_from_the_fermi_level": {"−1.5 to 0 eV": 0.41, "−0.3 to 0 eV": 0.39, "0 to 0.3 eV": 0.26, "0 to 1.5 eV": 0.22}, "shares_at_the_fermi_level_percent": {"In 5p": 27, "Al 3p": 26, "Pd 4d": 9, "In 5s": 2, "the rest": 35}, "states_at_the_fermi_level_per_eV_per_atom_of_its_element": {"Pd 4d": 0.12, "In 5s": 0.052, "In 5p": 0.69, "Al 3p": 0.67}}, "structure": {"cell": {"a": 4.528, "c": 8.536}, "sites": [["Mg", "2g", 0, 0, 0.3326], ["Mg", "2h", "1/3", "2/3", 0.1732], ["Pd", "1a", 0, 0, 0], ["Pd", "1d", "1/3", "2/3", 0.5], ["In", "1e", "2/3", "1/3", 0], ["Al", "1f", "2/3", "1/3", 0.5]], "relaxed_in": "r²SCAN", "starting_structure": "a calculated one from the Open Quantum Materials Database"}, "ground_state": {"method": "r²SCAN", "program": "our DFT code", "energy_above_hull_meV_per_atom": 54, "magnetic_order": "none"}, "notes_on_the_results": {"notes": ["Within 1.5 eV of the Fermi level the density of states, per eV and atom and averaged over about 0.1 eV, is highest (0.47) at −0.60 eV. Within 1.5 eV of the Fermi level it is lowest (0.16) at +0.80 eV."]}, "run_times": {"this_property": ["Our DFT code, r²SCAN single point with density of states (8 atoms, 324 k-points, 2,312-point k-mesh for the density of states): 90 s on 4 vCPUs (Intel Xeon)."]}}